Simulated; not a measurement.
{"formula": "Na2WF6", "space_group": "P4_2/mnm", "property": "a calculation that gave no result", "of": {"calculation": "magnetocrystalline anisotropy", "settings": {"functional": "r2SCAN", "self-consistent": true}}, "method": {"name": "magnetocrystalline anisotropy, for the crystal as relaxed in r²SCAN+U (U = 3 eV on W)", "program": "dft"}, "notes": ["The remaining notes are on the crystal's structure and ground state.", "The gap in r²SCAN+U may be too narrow, but a U on Mo or W can also open a gap in a crystal that is really a metal.", "The magnetic orders were compared without spin–orbit coupling, which is strong on W, and can change which is lowest.", "r²SCAN+U can choose the wrong magnetic order, or give one to a crystal that really has none."], "caution": "The crystal's structure or ground state is in some doubt; see the notes after the results.", "structure": {"cell": {"a": 4.969, "c": 10.298}, "sites": [["Na", "4e", 0, 0, 0.3353], ["W", "2a", 0, 0, 0], ["F", "4f", 0.2791, 0.2791, 0], ["F", "8j", 0.3187, 0.3187, 0.3514]], "relaxed_in": "r²SCAN+U (U = 3 eV on W)", "starting_structure": "a calculated one from the Alexandria database"}, "ground_state": {"method": "r²SCAN+U", "program": "dft", "energy_above_hull_meV_per_atom": 0, "magnetic_order": "ferromagnetic", "kind_of_order_is_decided_in_this_method": false}, "notes_on_the_results": {"notes": ["The anisotropy is not settled, since letting the spins cant changes it by more than their canting explains, as where the runs fill the orbitals in different ways. The finest k-mesh has 64 points, with a smearing of 0.05 eV.", "The remaining notes are on the crystal's structure and ground state.", "The lowest calculated mixture of competing phases rests on the fitted energy of W, with which that metal's compounds are usually off by 0.1 eV for each of its atoms, and seldom by over 0.3. Alloys and other metal-rich compounds of W are left out in r²SCAN+U, and one of them might lower the mixture.", "The magnetic order is undecided, since the lowest states are too close to rank with confidence."]}, "run_times": {"this_calculation": ["r²SCAN single point with force-theorem magnetic anisotropy, stopped by an error (18 atoms, 75 k-points, spin-polarised): 25 s on 16 vCPUs (Intel Xeon).", "r²SCAN single point, 2 runs (18 atoms, spin-polarised): 19 s (64 k-points) and 35 s (75 k-points) on 4 vCPUs.", "pymatgen, Ewald sums of magnetic dipoles: 1 s on 4 vCPUs (AMD EPYC).", "r²SCAN+SOC single point, 4 runs (18 atoms, 64 k-points): 45 s to 5.8 min each on 16 vCPUs, summing to 10 min.", "Together these used 2.9 vCPU-hours."]}}